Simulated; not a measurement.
{"formula": "C10H10N4O6", "space_group": "Fdd2", "property": "band gap", "method": {"name": "HSE06, without phonons or spin–orbit coupling, but for the values that name the coupling", "program": "dft", "known_error": ""}, "notes": ["HSE06's band edges were sought on its k-mesh, at points where the ground state's bands lie at or near their edges, and where its own levels pointed to a narrower gap. So a place that symmetry doesn't fix is usually taken from those bands, and is only rough.", "Coordinates of k are in the reciprocal axes of the conventional cell."], "values": {"band_gap_eV": 3.39, "gap_type": "indirect", "valence_top_at": "Γ", "conduction_bottom_at": "near k = (0, 0, 0.5)", "least_direct_gap_eV": 3.43, "least_direct_gap_at": "near k = (0, 0, 0.5)", "band_gap_with_spin_orbit_eV": 3.39}, "structure": {"cell": {"a": 23.368, "b": 27.075, "c": 3.499}, "sites": [["C", "16b", 0.0312, 0.0038, 0], ["C", "16b", 0.054, 0.0494, 0.1074], ["C", "16b", 0.0681, 0.4658, 0.3896], ["C", "16b", 0.1124, 0.0559, 0.1001], ["C", "16b", 0.1238, 0.2247, 0.131], ["H", "16b", 0.0271, 0.0796, 0.2023], ["H", "16b", 0.0522, 0.43, 0.299], ["H", "16b", 0.0588, 0.2762, 0.2232], ["H", "16b", 0.0929, 0.1978, 0.0339], ["H", "16b", 0.1168, 0.34, 0.4307], ["O", "16b", 0.0073, 0.2061, 0.7337], ["O", "16b", 0.0296, 0.3589, 0.9616], ["O", "16b", 0.0614, 0.1438, 0.5941], ["N", "16b", 0.013, 0.1631, 0.5945], ["N", "16b", 0.1034, 0.269, 0.2347]], "relaxed_in": "r²SCAN+rVV10", "starting_structure": "a measured one from the Crystallography Open Database"}, "ground_state": {"method": "r²SCAN+rVV10", "program": "dft", "energy_above_hull_meV_per_atom": 453, "band_gap_eV": 2.07, "magnetic_order": "none"}, "notes_on_the_results": {"notes": ["Spin–orbit coupling doesn't change the gap in r²SCAN on this structure, and so is taken not to change HSE06's."]}, "run_times": {"this_property": ["HSE06 single point with band energies (60 atoms, 40 k-points, bands at 1 k-point): 65 s on 32 vCPUs (Intel Xeon).", "r²SCAN single point (60 atoms, 20 k-points): 59 s on 4 vCPUs (Intel Xeon).", "r²SCAN single point (60 atoms, 96 k-points): 39 s on 16 vCPUs (Intel Xeon).", "r²SCAN single point with band energies, 2 runs (60 atoms, 20 k-points): 37 s (bands at 12 k-points) and 40 s (bands at 30 k-points) on 16 vCPUs (Intel Xeon).", "r²SCAN+SOC single point with band energies (60 atoms, 20 k-points, with a search for the band edges over many further k-points): 2.5 min on 16 vCPUs (Intel Xeon).", "Together these used 1.8 vCPU-hours.", "Of these, the runs added for a study of the band edges with spin–orbit coupling (methods run: r²SCAN, r²SCAN+SOC) used 74 vCPU-minutes.", "A calculation may also rest on runs that weren't added for it."]}}